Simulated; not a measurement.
{"material": "Pt₇Cu on InAlAs₂(110)", "family": "metallic compounds on III–V and II–VI semiconductors", "design": {"semiconductor": "InAlAs2", "face": "(110)", "contact": "Pt7Cu"}, "name": "Pt₇Cu on InAlAs₂(110)", "semiconductor": "InAlAs2", "semiconductor_face": "(110)", "contact": "Pt7Cu", "contact_structure": "relaxed from COD 9017665", "contact_space_group": "Fm-3m", "spin": "none, so any magnetic order is left out", "terminating_element": null, "segregated_element": null, "method": "Periodic cells of alternating semiconductor and contact, each with two interfaces and its own orientation of the contact, which takes the strain. The learned potential PET-MAD chose each cell's endings and arrangement. Our DFT code then relaxed all but the semiconductor's middle in r²SCAN (PAW, 480 eV). A barrier joins r²SCAN's Fermi level to the bulk's HSE06 band edges through the electrostatic potential in that middle, with spin–orbit coupling in the valence edge. It and the interface energy are means of the cell's two interfaces. The interface energy is against the bulk semiconductor and the strained contact, whose strain energy is the learned potential's, at the chemical potentials given, which are in the middle of any range that is left free, and against the pure element for any added atoms. That with no reservoir has each cell at the potentials that favour it least, of those that the two crystals allow with the difference between the two mixed elements held as given. A relaxation has settled once its forces are under 0.12 eV/Å and the next step promises under 0.03 eV, or once they are under 0.35 eV/Å and two steps have gained under 0.03 eV.", "check_against_measurements": {"summary": "This method failed its comparison with measurements on such contacts. Against 47 published barriers of cleanly laid contacts on III–V crystals, nearly all pure metals and two on an antimony-covered face, it was 0.30 eV off (root mean square), and 0.19 eV too low on average. The difference between two contacts on one crystal was 0.22 eV off, which is worse than the 0.17 eV of predicting none, though the difference between two semiconductors under one metal did beat that. These compounds, the ordered alloys and interface energies are unchecked. So these values are this method's, and aren't known to be a real contact's.", "properties": {}}, "notes": ["arsenic's chemical potential is against its layers as r²SCAN relaxed them, which lie much further apart than in grey arsenic", "every interface is clean and at 0 K; the search lets the outer 3 to 4 Å of each crystal mix, which for a reactive metal can take up most or all of the contact, as that may be only 11 Å thick", "the search is short and can miss the lowest arrangement, and the barriers have no image lowering or band bending", "the k-mesh is shifted to leave out the zone's centre, so states at a band's very edge aren't sampled; a negative barrier means that the Fermi level lies in the band, and its size is rough", "VASP supplied the band edges' small steps from the k-mesh to the true extrema, and the spin–orbit shift", "the two mixed elements' chemical potentials differ as the energies of formation of InAs and AlAs do, or as nearly as the contact allows", "InAlAs₂ is an ordered crystal, which stands for the alloy with equal parts"], "caution": "Some of these results are doubtful; see the notes after them.", "electron_barrier_eV": 0.43, "hole_barrier_eV": 0.93, "hse06_band_gap_eV": 1.36, "interface_energy_J_per_m2": -0.19, "interface_energy_with_no_reservoir_J_per_m2": -0.04, "values_are": "means over the cells", "cells_without_a_result": 0, "barrier_standard_error_eV": 0.12, "barrier_standard_error_is": "from the difference between a cell's two interfaces", "chemical_potentials_against_the_elements_eV": {"In": -0.37, "Al": -0.85, "As": -0.37, "Pt": -0.05, "Cu": -0.36}, "cells": [{"contact_face": "(100)", "contact_strains_percent": [6.5, 0.8], "area_angstrom2": 98.1, "formula": "Al31As51Cu9In24Pt73", "electron_barrier_eV": 0.51, "hole_barrier_eV": 0.85, "interface_energy_J_per_m2": -0.33, "depth_of_the_deepest_atom_whose_bonding_differs_from_the_bulks_angstrom": 4.1, "k_mesh": [4, 2, 1], "largest_force_eV_per_angstrom": 0.088, "relaxation_settled": true, "thickest_mixed_layer_angstrom": 3.6, "contact_atoms": 82, "contact_atoms_over_3.6_angstrom_from_the_semiconductors": 33, "structure_from_the_learned_potential": {"lattice_angstrom": [[-8.311, 0.0, 0.0], [-4.156, -11.803, 0.0], [-0.613, 6.135, 39.054]], "species": ["Cu", "Cu", "Cu", "Pt", "Pt", "Pt", "Pt", "Pt", "Pt", "Pt", "Pt", "Pt", "Al", "Al", "Al", "As", "As", "Al", "Pt", "Al", "Pt", "As", "Pt", "Pt", "Pt", "Pt", "As", "Pt", "As", "Pt", "Pt", "As", "Pt", "In", "As", "In", "In", "As", "In", "Al", "Al", "Al", "As", "Al", "As", "As", "As", "As", "As", "As", "As", "In", "In", "In", "In", "Al", "As", "Al", "As", "Al", "As", "Al", "As", "As", "As", "As", "As", "In", "In", "In", "In", "Al", "As", "Al", "As", "Al", "As", "Al", "As", "As", "As", "As", "As", "In", "In", "In", "In", "Al", "As", "Al", "As", "Al", "As", "Al", "As", "As", "As", "As", "As", "In", "In", "In", "In", "Al", "Al", "As", "Al", "As", "Al", "As", "As", "In", "In", "As", "As", "As", "As", "In", "In", "Pt", "Al", "Al", "As", "Al", "As", "As", "Al", "Pt", "Al", "Pt", "Pt", "Pt", "Pt", "Pt", "Pt", "Pt", "Pt", "Pt", "Pt", "Al", "Cu", "Pt", "Cu", "Pt", "Pt", "Pt", "Pt", "Pt", "Pt", "Pt", "Pt", "Cu", "Pt", "Pt", "Pt", "Pt", "Pt", "Pt", "Pt", "Pt", "Pt", "Pt", "Pt", "Pt", "Cu", "Cu", "Cu", "Pt", "Pt", "Pt", "Pt", "Pt", "Pt", "Pt", "Pt", "Pt", "Pt", "Pt", "Pt", "Pt", "Pt", "Pt", "Pt", "Pt", "Pt", "Pt", "Pt", "Pt"], "cartesian_positions_angstrom": [[-9.672, -8.319, -14.523], [-1.244, -0.354, -14.587], [-5.273, -4.299, -14.346], [-3.46, -10.192, -14.405], [-5.563, -8.312, -14.232], [-7.358, -2.435, -14.247], [-5.594, -0.345, -14.275], [-7.597, -6.443, -14.148], [-7.538, -10.332, -14.164], [-3.344, -6.328, -14.07], [-3.151, -2.424, -14.099], [-1.213, -4.479, -13.898], [-1.057, -2.196, -12.909], [-5.386, -10.262, -12.831], [-7.266, -4.37, -12.726], [-5.454, -6.351, -12.803], [-3.85, -0.61, -12.671], [-7.757, -8.357, -12.502], [-9.84, -9.933, -12.478], [-3.226, -4.325, -12.425], [-7.886, -0.322, -12.415], [-10.616, -7.618, -12.275], [-5.374, -2.693, -12.218], [-8.846, -6.085, -11.544], [-7.349, -10.548, -11.182], [-3.731, -8.976, -10.791], [-6.402, -1.1, -10.588], [-6.363, -6.578, -10.514], [-4.971, -11.115, -10.445], [-2.686, -4.765, -10.084], [-4.23, -1.072, -9.535], [-4.069, -6.836, -9.616], [-0.218, -1.495, -9.506], [-5.14, -3.816, -9.812], [-8.552, -7.178, -9.29], [-9.646, -9.85, -9.74], [-8.21, -4.066, -9.907], [-2.366, -2.504, -9.02], [-6.322, -8.939, -9.271], [-8.314, -0.173, -7.396], [-4.178, -0.093, -7.315], [-8.326, -5.831, -7.224], [-6.225, -4.483, -7.38], [-4.225, -5.958, -7.26], [-2.161, -4.484, -7.298], [-10.401, -10.531, -7.292], [-6.219, -10.509, -7.188], [-8.311, -7.249, -5.194], [-4.156, -7.249, -5.194], [-4.156, -1.348, -5.194], [-8.311, -1.348, -5.194], [-10.389, -8.852, -5.194], [-6.233, -8.852, -5.194], [-6.233, -2.951, -5.194], [-2.078, -2.951, -5.194], [-8.311, -5.901, -3.117], [-10.389, -10.455, -3.117], [-4.156, -5.901, -3.117], [-6.233, -10.455, -3.117], [-4.156, 0.0, -3.117], [-6.233, -4.554, -3.117], [0.0, 0.0, -3.117], [-2.078, -4.554, -3.117], [-8.311, -7.249, -1.039], [-4.156, -7.249, -1.039], [-4.156, -1.348, -1.039], [-8.311, -1.348, -1.039], [-10.389, -8.852, -1.039], [-6.233, -8.852, -1.039], [-6.233, -2.951, -1.039], [-2.078, -2.951, -1.039], [-8.311, -5.901, 1.039], [-10.389, -10.455, 1.039], [-4.156, -5.901, 1.039], [-6.233, -10.455, 1.039], [-4.156, 0.0, 1.039], [-6.233, -4.554, 1.039], [0.0, 0.0, 1.039], [-2.078, -4.554, 1.039], [-8.311, -7.249, 3.117], [-4.156, -7.249, 3.117], [-4.156, -1.348, 3.117], [-8.311, -1.348, 3.117], [-10.389, -8.852, 3.117], [-6.233, -8.852, 3.117], [-6.233, -2.951, 3.117], [-2.078, -2.951, 3.117], [-8.311, -5.901, 5.194], [-10.389, -10.455, 5.194], [-4.156, -5.901, 5.194], [-6.233, -10.455, 5.194], [-4.156, 0.0, 5.194], [-6.233, -4.554, 5.194], [0.0, 0.0, 5.194], [-2.078, -4.554, 5.194], [-8.312, -1.392, 7.244], [-4.155, -1.371, 7.263], [-4.166, -7.23, 7.275], [-8.306, -7.22, 7.296], [-10.388, -8.808, 7.225], [-6.239, -8.846, 7.26], [-2.082, -2.975, 7.294], [-6.232, -2.976, 7.304], [-8.281, -0.06, 9.301], [-4.172, -0.014, 9.321], [-10.405, -10.509, 9.228], [-4.193, -5.872, 9.345], [-6.206, -10.542, 9.303], [-8.332, -5.859, 9.378], [-2.096, -4.521, 9.437], [-6.257, -4.529, 9.448], [-6.118, -8.662, 11.054], [-10.514, -8.787, 11.146], [-8.356, -7.351, 11.324], [-4.178, -1.293, 11.405], [-8.223, -1.269, 11.434], [-4.077, -7.017, 11.488], [-2.038, -2.855, 11.483], [-6.204, -3.059, 11.661], [-5.336, -7.931, 13.528], [-7.886, -7.822, 13.712], [-4.084, -0.472, 13.713], [-10.368, -9.894, 13.673], [-8.247, -0.456, 13.774], [-4.328, -4.137, 13.792], [-7.938, -4.093, 13.828], [-6.075, -10.121, 14.066], [-1.998, -3.214, 14.132], [-10.249, -5.442, 14.958], [-8.283, -10.054, 15.0], [-6.16, -0.233, 15.114], [-2.022, -0.481, 15.141], [-10.158, -7.941, 15.206], [-3.928, -9.99, 15.208], [-4.228, -6.129, 15.291], [-7.922, -6.088, 15.37], [-4.201, -2.214, 15.42], [-8.122, -2.224, 15.45], [-6.103, -4.136, 15.598], [-5.981, -7.968, 15.892], [-1.977, -2.244, 17.18], [-6.11, -10.127, 17.045], [-10.208, -9.997, 17.192], [-8.1, -8.106, 17.184], [-4.061, -0.13, 17.196], [-3.895, -8.071, 17.23], [-8.228, -0.156, 17.223], [-3.898, -4.183, 17.291], [-10.191, -6.107, 17.341], [-6.139, -2.037, 17.318], [-8.242, -4.144, 17.377], [-6.028, -6.008, 17.453], [-8.122, -6.159, 19.17], [-4.027, -2.112, 19.093], [-3.987, -10.032, 19.117], [-10.164, -8.13, 19.189], [-6.087, -4.049, 19.182], [-1.954, -0.165, 19.118], [-6.019, -8.144, 19.067], [-1.948, -4.111, 19.18], [-6.099, -0.103, 19.129], [-8.118, -10.024, 19.101], [-3.944, -6.136, 19.193], [-8.22, -2.096, 19.139], [-10.166, -6.15, 20.99], [-6.125, -2.074, 20.996], [-6.027, -10.045, 21.037], [-10.164, -10.023, 21.043], [-6.044, -6.136, 20.987], [-1.974, -2.116, 21.004], [-8.004, -8.125, 21.028], [-4.05, -4.088, 20.966], [-8.189, -0.153, 21.019], [-3.983, -8.129, 21.017], [-8.161, -4.126, 20.958], [-3.983, -0.144, 21.011], [-3.926, -6.116, 22.772], [-8.222, -2.176, 22.838], [-8.07, -10.036, 22.974], [-5.966, -8.169, 22.943], [-1.925, -4.163, 22.753], [-6.074, -0.173, 22.871], [-10.095, -8.033, 22.87], [-6.131, -4.045, 22.792], [-1.919, -0.134, 22.946], [-3.906, -10.068, 22.934], [-8.123, -6.114, 22.855], [-4.06, -2.092, 22.838]]}, "structure_relaxed_in_r2scan": {"lattice_angstrom": [[-8.311, 0.0, 0.0], [-4.156, -11.803, 0.0], [-0.599, 6.134, 39.044]], "species": ["Cu", "Cu", "Cu", "Pt", "Pt", "Pt", "Pt", "Pt", "Pt", "Pt", "Pt", "Pt", "Al", "Al", "Al", "As", "As", "Al", "Pt", "Al", "Pt", "As", "Pt", "Pt", "Pt", "Pt", "As", "Pt", "As", "Pt", "Pt", "As", "Pt", "In", "As", "In", "In", "As", "In", "Al", "Al", "Al", "As", "Al", "As", "As", "As", "As", "As", "As", "As", "In", "In", "In", "In", "Al", "As", "Al", "As", "Al", "As", "Al", "As", "As", "As", "As", "As", "In", "In", "In", "In", "Al", "As", "Al", "As", "Al", "As", "Al", "As", "As", "As", "As", "As", "In", "In", "In", "In", "Al", "As", "Al", "As", "Al", "As", "Al", "As", "As", "As", "As", "As", "In", "In", "In", "In", "Al", "Al", "As", "Al", "As", "Al", "As", "As", "In", "In", "As", "As", "As", "As", "In", "In", "Pt", "Al", "Al", "As", "Al", "As", "As", "Al", "Pt", "Al", "Pt", "Pt", "Pt", "Pt", "Pt", "Pt", "Pt", "Pt", "Pt", "Pt", "Al", "Cu", "Pt", "Cu", "Pt", "Pt", "Pt", "Pt", "Pt", "Pt", "Pt", "Pt", "Cu", "Pt", "Pt", "Pt", "Pt", "Pt", "Pt", "Pt", "Pt", "Pt", "Pt", "Pt", "Pt", "Cu", "Cu", "Cu", "Pt", "Pt", "Pt", "Pt", "Pt", "Pt", "Pt", "Pt", "Pt", "Pt", "Pt", "Pt", "Pt", "Pt", "Pt", "Pt", "Pt", "Pt", "Pt", "Pt", "Pt"], "cartesian_positions_angstrom": [[-9.667, -8.312, -14.522], [-1.284, -0.339, -14.623], [-5.286, -4.313, -14.357], [-3.482, -10.188, -14.439], [-5.555, -8.338, -14.265], [-7.356, -2.426, -14.274], [-5.604, -0.319, -14.262], [-7.581, -6.466, -14.175], [-7.561, -10.332, -14.201], [-3.354, -6.319, -14.05], [-3.199, -2.407, -14.132], [-1.234, -4.49, -13.906], [-1.077, -2.187, -12.993], [-5.407, -10.298, -12.878], [-7.292, -4.371, -12.762], [-5.471, -6.385, -12.833], [-3.895, -0.671, -12.618], [-7.752, -8.382, -12.524], [-9.869, -9.93, -12.484], [-3.288, -4.307, -12.456], [-7.89, -0.337, -12.45], [-10.634, -7.614, -12.253], [-5.422, -2.749, -12.198], [-8.84, -6.075, -11.586], [-7.352, -10.536, -11.205], [-3.732, -8.996, -10.732], [-6.426, -1.089, -10.559], [-6.355, -6.684, -10.557], [-4.967, -11.134, -10.49], [-2.73, -4.763, -10.13], [-4.239, -1.114, -9.53], [-4.068, -6.839, -9.614], [-0.217, -1.481, -9.441], [-5.183, -3.82, -9.802], [-8.557, -7.139, -9.326], [-9.625, -9.819, -9.736], [-8.231, -4.045, -9.972], [-2.363, -2.544, -9.088], [-6.31, -8.989, -9.264], [-8.28, -0.142, -7.388], [-4.177, -0.101, -7.33], [-8.322, -5.827, -7.236], [-6.192, -4.504, -7.367], [-4.184, -5.964, -7.263], [-2.145, -4.478, -7.286], [-10.381, -10.502, -7.28], [-6.215, -10.528, -7.169], [-8.311, -7.249, -5.194], [-4.156, -7.249, -5.194], [-4.156, -1.348, -5.194], [-8.311, -1.348, -5.194], [-10.389, -8.852, -5.194], [-6.233, -8.852, -5.194], [-6.233, -2.951, -5.194], [-2.078, -2.951, -5.194], [-8.311, -5.901, -3.117], [-10.389, -10.455, -3.117], [-4.156, -5.901, -3.117], [-6.233, -10.455, -3.117], [-4.156, 0.0, -3.117], [-6.233, -4.554, -3.117], [0.0, 0.0, -3.117], [-2.078, -4.554, -3.117], [-8.311, -7.249, -1.039], [-4.156, -7.249, -1.039], [-4.156, -1.348, -1.039], [-8.311, -1.348, -1.039], [-10.389, -8.852, -1.039], [-6.233, -8.852, -1.039], [-6.233, -2.951, -1.039], [-2.078, -2.951, -1.039], [-8.311, -5.901, 1.039], [-10.389, -10.455, 1.039], [-4.156, -5.901, 1.039], [-6.233, -10.455, 1.039], [-4.156, 0.0, 1.039], [-6.233, -4.554, 1.039], [0.0, 0.0, 1.039], [-2.078, -4.554, 1.039], [-8.311, -7.249, 3.117], [-4.156, -7.249, 3.117], [-4.156, -1.348, 3.117], [-8.311, -1.348, 3.117], [-10.389, -8.852, 3.117], [-6.233, -8.852, 3.117], [-6.233, -2.951, 3.117], [-2.078, -2.951, 3.117], [-8.311, -5.901, 5.194], [-10.389, -10.455, 5.194], [-4.156, -5.901, 5.194], [-6.233, -10.455, 5.194], [-4.156, 0.0, 5.194], [-6.233, -4.554, 5.194], [0.0, 0.0, 5.194], [-2.078, -4.554, 5.194], [-8.308, -1.392, 7.238], [-4.152, -1.371, 7.26], [-4.167, -7.231, 7.264], [-8.303, -7.221, 7.289], [-10.386, -8.808, 7.236], [-6.236, -8.848, 7.27], [-2.078, -2.977, 7.301], [-6.228, -2.981, 7.316], [-8.27, -0.053, 9.3], [-4.166, -0.012, 9.326], [-10.394, -10.499, 9.237], [-4.193, -5.896, 9.355], [-6.197, -10.533, 9.307], [-8.335, -5.864, 9.384], [-2.102, -4.525, 9.425], [-6.252, -4.534, 9.451], [-6.101, -8.679, 11.094], [-10.496, -8.825, 11.19], [-8.358, -7.361, 11.328], [-4.193, -1.281, 11.412], [-8.206, -1.269, 11.423], [-4.036, -7.043, 11.488], [-2.04, -2.838, 11.462], [-6.199, -3.07, 11.679], [-5.342, -7.89, 13.555], [-7.862, -7.822, 13.727], [-4.084, -0.445, 13.725], [-10.374, -9.899, 13.724], [-8.253, -0.45, 13.767], [-4.329, -4.137, 13.784], [-7.931, -4.095, 13.817], [-6.077, -10.099, 14.019], [-1.994, -3.219, 14.103], [-10.257, -5.458, 14.893], [-8.274, -10.042, 15.035], [-6.17, -0.234, 15.118], [-2.017, -0.453, 15.14], [-10.148, -7.935, 15.24], [-3.957, -10.007, 15.26], [-4.222, -6.127, 15.319], [-7.942, -6.074, 15.37], [-4.168, -2.216, 15.412], [-8.145, -2.233, 15.437], [-6.092, -4.147, 15.6], [-5.989, -7.969, 15.913], [-1.969, -2.214, 17.22], [-6.144, -10.139, 17.055], [-10.229, -10.024, 17.222], [-8.11, -8.082, 17.189], [-4.074, -0.181, 17.196], [-3.91, -8.041, 17.251], [-8.23, -0.194, 17.222], [-3.923, -4.179, 17.321], [-10.202, -6.072, 17.303], [-6.138, -2.042, 17.3], [-8.202, -4.141, 17.398], [-6.049, -6.024, 17.466], [-8.141, -6.175, 19.161], [-3.998, -2.113, 19.111], [-4.01, -10.034, 19.107], [-10.178, -8.135, 19.16], [-6.065, -4.064, 19.181], [-1.948, -0.16, 19.131], [-6.048, -8.152, 19.068], [-1.938, -4.11, 19.181], [-6.1, -0.103, 19.13], [-8.145, -10.028, 19.086], [-3.949, -6.139, 19.182], [-8.226, -2.091, 19.152], [-10.175, -6.15, 20.962], [-6.103, -2.062, 20.954], [-6.038, -10.044, 21.001], [-10.189, -10.016, 21.024], [-6.049, -6.159, 20.985], [-1.957, -2.115, 21.007], [-8.039, -8.126, 21.021], [-4.033, -4.098, 20.962], [-8.159, -0.152, 21.018], [-3.981, -8.11, 21.006], [-8.148, -4.138, 20.941], [-3.996, -0.147, 20.996], [-3.923, -6.116, 22.773], [-8.22, -2.185, 22.814], [-8.055, -10.04, 22.944], [-5.971, -8.164, 22.94], [-1.918, -4.154, 22.758], [-6.061, -0.168, 22.864], [-10.104, -8.049, 22.869], [-6.116, -4.044, 22.751], [-1.928, -0.135, 22.939], [-3.939, -10.069, 22.915], [-8.146, -6.115, 22.83], [-4.032, -2.087, 22.831]]}}, {"contact_face": "(100)", "contact_strains_percent": [6.9, 0.4], "area_angstrom2": 98.1, "formula": "Al30As51Cu9In24Pt75", "electron_barrier_eV": 0.34, "hole_barrier_eV": 1.02, "interface_energy_J_per_m2": -0.04, "rough_electron_barriers_at_the_semiconductors_upper_and_lower_faces_from_the_field_in_its_middle_eV": [0.59, 0.09], "k_mesh": [4, 2, 1], "largest_force_eV_per_angstrom": 0.053, "relaxation_settled": true, "thickest_mixed_layer_angstrom": 0.0, "contact_atoms": 84, "contact_atoms_over_3.6_angstrom_from_the_semiconductors": 43, "structure_from_the_learned_potential": {"lattice_angstrom": [[0.0, 5.901, 0.0], [-16.622, 0.0, 0.0], [1.276, -0.049, 39.868]], "species": ["Pt", "Cu", "Pt", "Pt", "Pt", "Pt", "Pt", "Pt", "Pt", "Pt", "Cu", "Cu", "Pt", "Pt", "Pt", "Pt", "Pt", "Pt", "Pt", "Pt", "Pt", "Pt", "Pt", "Pt", "As", "As", "Al", "Al", "Al", "Al", "As", "As", "As", "As", "As", "As", "In", "In", "In", "In", "Al", "Al", "Al", "Al", "As", "As", "As", "As", "As", "As", "As", "As", "In", "In", "In", "In", "Al", "As", "Al", "As", "Al", "As", "Al", "As", "As", "As", "As", "As", "In", "In", "In", "In", "Al", "As", "Al", "As", "Al", "As", "Al", "As", "As", "As", "As", "As", "In", "In", "In", "In", "Al", "As", "Al", "As", "Al", "As", "Al", "As", "As", "As", "As", "As", "In", "In", "In", "In", "Al", "Al", "As", "As", "Al", "Al", "As", "As", "As", "As", "In", "As", "As", "In", "In", "In", "Al", "Al", "Al", "Al", "As", "Al", "As", "Al", "As", "Pt", "Pt", "Pt", "Pt", "Pt", "Pt", "Pt", "Pt", "Pt", "Pt", "Pt", "Pt", "Cu", "Cu", "Pt", "Cu", "Pt", "Pt", "Pt", "Pt", "Pt", "Pt", "Pt", "Pt", "Pt", "Pt", "Pt", "Pt", "Pt", "Pt", "Pt", "Pt", "Pt", "Pt", "Pt", "Pt", "Pt", "Pt", "Pt", "Cu", "Pt", "Pt", "Pt", "Cu", "Pt", "Pt", "Pt", "Cu", "Pt", "Pt", "Pt", "Pt", "Pt", "Pt", "Pt", "Pt", "Pt", "Pt", "Pt", "Pt"], "cartesian_positions_angstrom": [[-10.534, 2.068, -15.24], [-2.232, 2.069, -15.205], [-5.039, 2.065, -15.164], [-16.011, 2.06, -15.15], [-16.046, 5.029, -15.164], [-10.553, 5.024, -15.177], [-2.263, 5.024, -15.161], [-7.719, 5.037, -15.165], [-4.974, 5.026, -15.157], [-13.276, 5.03, -15.124], [-13.3, 2.068, -15.135], [-7.734, 2.064, -15.11], [-0.845, 3.557, -13.313], [-9.12, 3.567, -13.324], [-0.844, 0.553, -13.273], [-9.124, 0.552, -13.288], [-3.584, 3.496, -13.158], [-11.915, 3.488, -13.168], [-3.567, 0.629, -13.151], [-11.899, 0.633, -13.154], [-6.412, 3.58, -13.123], [-14.743, 3.566, -13.116], [-6.415, 0.542, -13.097], [-14.748, 0.545, -13.088], [-10.279, 2.072, -11.846], [-1.987, 2.066, -11.815], [-4.832, 5.03, -11.743], [-16.274, 5.006, -11.731], [-13.137, 5.026, -11.741], [-7.957, 5.013, -11.72], [-5.213, 2.057, -11.686], [-13.509, 2.052, -11.692], [-4.173, 4.69, -9.361], [-12.475, 4.687, -9.362], [-16.555, 4.5, -9.339], [-8.249, 4.506, -9.334], [-10.422, 3.015, -9.345], [-2.118, 3.03, -9.318], [-6.119, 2.947, -9.202], [-14.417, 2.947, -9.2], [-0.015, 5.875, -7.278], [-8.332, 5.877, -7.275], [-12.456, 5.913, -7.238], [-4.151, 5.916, -7.237], [-10.392, 1.355, -7.312], [-2.08, 1.349, -7.308], [-6.242, 1.286, -7.238], [-14.551, 1.284, -7.239], [-12.467, 4.554, -5.194], [-8.311, 4.554, -5.194], [-4.156, 4.554, -5.194], [0.0, 4.554, -5.194], [-14.545, 2.951, -5.194], [-10.389, 2.951, -5.194], [-6.233, 2.951, -5.194], [-2.078, 2.951, -5.194], [-12.467, 0.0, -3.117], [-14.545, 1.348, -3.117], [-8.311, 0.0, -3.117], [-10.389, 1.348, -3.117], [-4.156, 0.0, -3.117], [-6.233, 1.348, -3.117], [0.0, 0.0, -3.117], [-2.078, 1.348, -3.117], [-12.467, 4.554, -1.039], [-8.311, 4.554, -1.039], [-4.156, 4.554, -1.039], [0.0, 4.554, -1.039], [-14.545, 2.951, -1.039], [-10.389, 2.951, -1.039], [-6.233, 2.951, -1.039], [-2.078, 2.951, -1.039], [-12.467, 0.0, 1.039], [-14.545, 1.348, 1.039], [-8.311, 0.0, 1.039], [-10.389, 1.348, 1.039], [-4.156, 0.0, 1.039], [-6.233, 1.348, 1.039], [0.0, 0.0, 1.039], [-2.078, 1.348, 1.039], [-12.467, 4.554, 3.117], [-8.311, 4.554, 3.117], [-4.156, 4.554, 3.117], [0.0, 4.554, 3.117], [-14.545, 2.951, 3.117], [-10.389, 2.951, 3.117], [-6.233, 2.951, 3.117], [-2.078, 2.951, 3.117], [-12.467, 0.0, 5.194], [-14.545, 1.348, 5.194], [-8.311, 0.0, 5.194], [-10.389, 1.348, 5.194], [-4.156, 0.0, 5.194], [-6.233, 1.348, 5.194], [0.0, 0.0, 5.194], [-2.078, 1.348, 5.194], [-16.59, 4.533, 7.261], [-8.291, 4.545, 7.276], [-12.489, 4.56, 7.284], [-4.184, 4.563, 7.281], [-2.089, 3.0, 7.234], [-10.4, 2.989, 7.243], [-6.231, 2.925, 7.284], [-14.525, 2.914, 7.293], [-0.017, 5.926, 9.292], [-8.349, 5.931, 9.323], [-2.093, 1.319, 9.245], [-10.419, 1.325, 9.271], [-4.156, 5.903, 9.362], [-12.46, 5.865, 9.388], [-6.246, 1.346, 9.409], [-14.541, 1.327, 9.415], [-0.065, 4.643, 11.37], [-3.982, 4.462, 11.358], [-6.27, 3.133, 11.347], [-12.325, 4.431, 11.413], [-8.417, 4.675, 11.418], [-14.569, 3.058, 11.4], [-1.895, 2.692, 11.419], [-10.253, 2.717, 11.444], [-0.658, 4.973, 13.75], [-3.884, 4.962, 13.759], [-12.192, 4.968, 13.81], [-9.111, 4.97, 13.803], [-3.664, 1.975, 13.766], [-0.854, 2.004, 13.85], [-6.606, 2.041, 13.857], [-9.469, 2.002, 13.886], [-14.564, 2.05, 13.936], [-2.303, 0.449, 15.164], [-2.315, 3.543, 15.197], [-10.67, 0.464, 15.252], [-10.67, 3.549, 15.292], [-5.154, 0.523, 15.263], [-16.107, 0.53, 15.294], [-5.134, 3.489, 15.293], [-7.873, 0.51, 15.319], [-16.126, 3.503, 15.326], [-7.881, 3.519, 15.349], [-13.364, 0.525, 15.378], [-13.366, 3.53, 15.436], [-12.0, 2.016, 17.221], [-0.938, 2.017, 17.2], [-0.937, 4.978, 17.214], [-6.482, 2.02, 17.285], [-3.653, 2.01, 17.229], [-9.306, 2.012, 17.273], [-3.725, 4.978, 17.261], [-6.469, 4.975, 17.277], [-9.244, 4.981, 17.313], [-12.035, 5.001, 17.344], [-14.794, 4.988, 17.346], [-14.804, 2.02, 17.353], [-10.636, 0.559, 19.166], [-7.865, 3.489, 19.13], [-7.863, 0.557, 19.133], [-10.64, 3.497, 19.148], [-5.086, 0.56, 19.116], [-2.318, 3.503, 19.096], [-2.318, 0.543, 19.104], [-5.085, 3.484, 19.112], [-16.197, 0.538, 19.16], [-13.411, 3.497, 19.183], [-13.41, 0.56, 19.193], [-16.194, 3.512, 19.157], [-6.472, 2.026, 20.976], [-6.457, 4.972, 20.976], [-9.248, 2.027, 21.004], [-9.24, 4.972, 20.974], [-0.955, 2.026, 20.984], [-0.967, 4.973, 20.991], [-3.702, 2.026, 20.971], [-3.709, 4.971, 20.97], [-12.018, 2.031, 21.014], [-12.021, 4.973, 21.003], [-14.803, 2.026, 21.019], [-14.803, 4.973, 21.022], [-7.85, 3.516, 22.825], [-5.09, 0.549, 22.827], [-5.094, 3.501, 22.839], [-7.848, 0.533, 22.82], [-2.339, 3.496, 22.848], [-16.185, 0.547, 22.85], [-16.185, 3.501, 22.855], [-2.336, 0.549, 22.845], [-13.403, 3.505, 22.865], [-10.636, 0.531, 22.837], [-10.638, 3.517, 22.84], [-13.399, 0.546, 22.856]]}, "structure_relaxed_in_r2scan": {"lattice_angstrom": [[0.0, 5.901, 0.0], [-16.622, 0.0, 0.0], [1.278, -0.048, 39.757]], "species": ["Pt", "Cu", "Pt", "Pt", "Pt", "Pt", "Pt", "Pt", "Pt", "Pt", "Cu", "Cu", "Pt", "Pt", "Pt", "Pt", "Pt", "Pt", "Pt", "Pt", "Pt", "Pt", "Pt", "Pt", "As", "As", "Al", "Al", "Al", "Al", "As", "As", "As", "As", "As", "As", "In", "In", "In", "In", "Al", "Al", "Al", "Al", "As", "As", "As", "As", "As", "As", "As", "As", "In", "In", "In", "In", "Al", "As", "Al", "As", "Al", "As", "Al", "As", "As", "As", "As", "As", "In", "In", "In", "In", "Al", "As", "Al", "As", "Al", "As", "Al", "As", "As", "As", "As", "As", "In", "In", "In", "In", "Al", "As", "Al", "As", "Al", "As", "Al", "As", "As", "As", "As", "As", "In", "In", "In", "In", "Al", "Al", "As", "As", "Al", "Al", "As", "As", "As", "As", "In", "As", "As", "In", "In", "In", "Al", "Al", "Al", "Al", "As", "Al", "As", "Al", "As", "Pt", "Pt", "Pt", "Pt", "Pt", "Pt", "Pt", "Pt", "Pt", "Pt", "Pt", "Pt", "Cu", "Cu", "Pt", "Cu", "Pt", "Pt", "Pt", "Pt", "Pt", "Pt", "Pt", "Pt", "Pt", "Pt", "Pt", "Pt", "Pt", "Pt", "Pt", "Pt", "Pt", "Pt", "Pt", "Pt", "Pt", "Pt", "Pt", "Cu", "Pt", "Pt", "Pt", "Cu", "Pt", "Pt", "Pt", "Cu", "Pt", "Pt", "Pt", "Pt", "Pt", "Pt", "Pt", "Pt", "Pt", "Pt", "Pt", "Pt"], "cartesian_positions_angstrom": [[-10.525, 2.068, -15.227], [-2.231, 2.065, -15.215], [-5.044, 2.064, -15.147], [-16.028, 2.062, -15.135], [-16.056, 5.025, -15.126], [-10.566, 5.022, -15.141], [-2.265, 5.021, -15.145], [-7.727, 5.028, -15.131], [-4.97, 5.024, -15.135], [-13.285, 5.029, -15.11], [-13.295, 2.064, -15.151], [-7.758, 2.062, -15.128], [-0.849, 3.572, -13.304], [-9.124, 3.575, -13.306], [-0.844, 0.546, -13.266], [-9.122, 0.548, -13.274], [-3.597, 3.501, -13.17], [-11.92, 3.489, -13.167], [-3.586, 0.633, -13.168], [-11.905, 0.642, -13.162], [-6.417, 3.584, -13.132], [-14.748, 3.583, -13.132], [-6.418, 0.536, -13.112], [-14.752, 0.538, -13.104], [-10.289, 2.071, -11.853], [-2.016, 2.07, -11.851], [-4.829, 5.035, -11.75], [-16.264, 5.008, -11.727], [-13.139, 5.035, -11.755], [-7.946, 5.014, -11.718], [-5.276, 2.052, -11.665], [-13.557, 2.056, -11.704], [-4.149, 4.687, -9.358], [-12.452, 4.689, -9.363], [-16.551, 4.485, -9.329], [-8.243, 4.504, -9.319], [-10.41, 3.008, -9.361], [-2.11, 3.006, -9.351], [-6.106, 2.959, -9.202], [-14.396, 2.952, -9.216], [-0.008, 5.877, -7.289], [-8.324, 5.885, -7.282], [-12.457, 5.917, -7.252], [-4.146, 5.92, -7.25], [-10.386, 1.362, -7.308], [-2.071, 1.356, -7.305], [-6.236, 1.297, -7.235], [-14.547, 1.296, -7.241], [-12.467, 4.554, -5.194], [-8.311, 4.554, -5.194], [-4.156, 4.554, -5.194], [0.0, 4.554, -5.194], [-14.545, 2.951, -5.194], [-10.389, 2.951, -5.194], [-6.233, 2.951, -5.194], [-2.078, 2.951, -5.194], [-12.467, 0.0, -3.117], [-14.545, 1.348, -3.117], [-8.311, 0.0, -3.117], [-10.389, 1.348, -3.117], [-4.156, 0.0, -3.117], [-6.233, 1.348, -3.117], [0.0, 0.0, -3.117], [-2.078, 1.348, -3.117], [-12.467, 4.554, -1.039], [-8.311, 4.554, -1.039], [-4.156, 4.554, -1.039], [0.0, 4.554, -1.039], [-14.545, 2.951, -1.039], [-10.389, 2.951, -1.039], [-6.233, 2.951, -1.039], [-2.078, 2.951, -1.039], [-12.467, 0.0, 1.039], [-14.545, 1.348, 1.039], [-8.311, 0.0, 1.039], [-10.389, 1.348, 1.039], [-4.156, 0.0, 1.039], [-6.233, 1.348, 1.039], [0.0, 0.0, 1.039], [-2.078, 1.348, 1.039], [-12.467, 4.554, 3.117], [-8.311, 4.554, 3.117], [-4.156, 4.554, 3.117], [0.0, 4.554, 3.117], [-14.545, 2.951, 3.117], [-10.389, 2.951, 3.117], [-6.233, 2.951, 3.117], [-2.078, 2.951, 3.117], [-12.467, 0.0, 5.194], [-14.545, 1.348, 5.194], [-8.311, 0.0, 5.194], [-10.389, 1.348, 5.194], [-4.156, 0.0, 5.194], [-6.233, 1.348, 5.194], [0.0, 0.0, 5.194], [-2.078, 1.348, 5.194], [-16.588, 4.536, 7.257], [-8.287, 4.545, 7.268], [-12.486, 4.566, 7.279], [-4.181, 4.573, 7.284], [-2.088, 3.0, 7.25], [-10.397, 2.989, 7.259], [-6.221, 2.923, 7.303], [-14.519, 2.915, 7.307], [-0.007, 5.925, 9.306], [-8.339, 5.927, 9.332], [-2.082, 1.322, 9.248], [-10.408, 1.326, 9.267], [-4.149, 5.905, 9.392], [-12.452, 5.868, 9.4], [-6.239, 1.352, 9.422], [-14.534, 1.339, 9.419], [-0.034, 4.656, 11.393], [-3.984, 4.448, 11.384], [-6.269, 3.11, 11.4], [-12.319, 4.437, 11.421], [-8.397, 4.671, 11.424], [-14.553, 3.055, 11.432], [-1.857, 2.695, 11.431], [-10.231, 2.71, 11.455], [-0.661, 4.976, 13.78], [-3.891, 4.96, 13.797], [-12.185, 4.97, 13.832], [-9.132, 4.971, 13.811], [-3.65, 1.96, 13.787], [-0.877, 2.0, 13.878], [-6.604, 2.032, 13.909], [-9.49, 2.002, 13.907], [-14.554, 2.043, 13.96], [-2.309, 0.445, 15.224], [-2.32, 3.538, 15.239], [-10.677, 0.473, 15.292], [-10.677, 3.544, 15.327], [-5.148, 0.525, 15.314], [-16.111, 0.54, 15.31], [-5.137, 3.484, 15.337], [-7.893, 0.506, 15.328], [-16.129, 3.499, 15.334], [-7.893, 3.531, 15.35], [-13.374, 0.508, 15.406], [-13.379, 3.544, 15.447], [-12.021, 2.014, 17.248], [-0.92, 2.011, 17.241], [-0.94, 4.97, 17.219], [-6.492, 2.014, 17.329], [-3.662, 2.009, 17.261], [-9.299, 2.014, 17.275], [-3.733, 4.97, 17.271], [-6.478, 4.972, 17.276], [-9.239, 4.975, 17.305], [-12.03, 4.991, 17.338], [-14.804, 4.981, 17.326], [-14.79, 2.019, 17.361], [-10.638, 0.564, 19.143], [-7.871, 3.493, 19.122], [-7.871, 0.548, 19.122], [-10.642, 3.492, 19.128], [-5.093, 0.555, 19.12], [-2.321, 3.505, 19.095], [-2.32, 0.54, 19.103], [-5.096, 3.486, 19.113], [-16.19, 0.536, 19.136], [-13.413, 3.5, 19.159], [-13.408, 0.554, 19.167], [-16.187, 3.512, 19.135], [-6.487, 2.026, 20.94], [-6.458, 4.973, 20.942], [-9.248, 2.026, 20.971], [-9.247, 4.973, 20.939], [-0.951, 2.024, 20.941], [-0.961, 4.972, 20.947], [-3.7, 2.028, 20.933], [-3.71, 4.97, 20.933], [-12.012, 2.03, 20.972], [-12.03, 4.974, 20.955], [-14.801, 2.027, 20.982], [-14.803, 4.974, 20.974], [-7.855, 3.526, 22.771], [-5.089, 0.549, 22.761], [-5.088, 3.506, 22.774], [-7.853, 0.522, 22.768], [-2.337, 3.497, 22.77], [-16.185, 0.542, 22.787], [-16.187, 3.505, 22.792], [-2.338, 0.546, 22.766], [-13.399, 3.506, 22.798], [-10.637, 0.529, 22.767], [-10.638, 3.518, 22.769], [-13.4, 0.547, 22.788]]}}], "notes_on_the_results": {"notes": ["in 1 of its 2 cells the two crystals have mixed, so the interface isn't abrupt: the barrier there is that of the mixed layer found, and not of the contact's own crystal and face, and the interface energy includes the heat of that reaction, as far as this thin cell and short search let it go", "the search could add or remove atoms at the chemical potentials given, as if from a reservoir, and the interface energy includes what that gained; had the two crystals been their only source, with pure elements left over or the alloy's proportions shifted, the same cells would give −0.04 J/m², or less if those elements reacted in turn"]}, "run_times": ["structure search with the learned potential PET-MAD, 3 runs (91 to 189 atoms): 734 to 1,199 s each on 16 vCPUs (AMD EPYC).", "r²SCAN relaxation in our DFT code (188 atoms): 419 s on 16 vCPUs (AMD EPYC).", "r²SCAN single point in our DFT code (188 atoms): 380 s on 60 vCPUs (AMD EPYC).", "r²SCAN relaxation in our DFT code (189 atoms): 163 s on 60 vCPUs (AMD EPYC).", "r²SCAN single point in our DFT code (189 atoms): 170 s on 60 vCPUs (AMD EPYC)."]}